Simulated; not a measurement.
{"formula": "Al2Si2O5(OH)4", "space_group": "Cc", "property": "lattice thermal conductivity", "of": {"temperature_K": 300}, "method": {"name": "the phonons' Boltzmann equation with three-phonon, four-phonon and isotope scattering, and wave-like tunnelling between branches, on forces from r²SCAN+rVV10", "program": "The DFT code, phono3py 4.13 and FourPhonon 1.3, with our own scripts for the force constants", "known_error": "In our tests near 300 K, some in PBEsol, crystals that were too anharmonic for this method or had imaginary modes came out at 0.3 to 4 times the measured value."}, "notes": ["An element's sites are numbered in the order in which the structure lists them.", "Wavevectors q are in the reciprocal axes of the conventional cell.", "The remaining notes are on the crystal's structure and ground state.", "The gap in r²SCAN+rVV10 is typically 20 to 30% too narrow, by our tests."], "caution": "Some of these results are doubtful; see the notes after them.", "values": {"conductivity_W_per_m_K": null}, "structure": {"cell": {"a": 5.14, "b": 8.928, "c": 14.252, "beta": 96.56}, "sites": [["Al", "4a", 0, 0.0846, 0], ["Al", "4a", 0.0053, 0.2503, 0.499], ["H", "4a", 0.1226, 0.2459, 0.8694], ["H", "4a", 0.1421, 0.0803, 0.3716], ["H", "4a", 0.1085, 0.4427, 0.3748], ["H", "4a", 0.4311, 0.1784, 0.574], ["Si", "4a", 0.4069, 0.1009, 0.1923], ["Si", "4a", 0.4194, 0.4296, 0.1932], ["O", "4a", 0.099, 0.0817, 0.4356], ["O", "4a", 0.1523, 0.4939, 0.2282], ["O", "4a", 0.1602, 0.0327, 0.2406], ["O", "4a", 0.173, 0.3913, 0.4317], ["O", "4a", 0.1742, 0.2262, 0.9353], ["O", "4a", 0.3374, 0.2719, 0.5755], ["O", "4a", 0.3422, 0.1108, 0.0799], ["O", "4a", 0.4114, 0.4209, 0.0805], ["O", "4a", 0.4651, 0.2642, 0.2402]], "relaxed_in": "r²SCAN+rVV10", "starting_structure": "a measured one from the Crystallography Open Database"}, "ground_state": {"method": "r²SCAN+rVV10", "program": "dft", "energy_above_hull_meV_per_atom": 10, "magnetic_order": "none"}, "notes_on_the_results": {"notes": ["The conductivity isn't settled, since at 300 K the calculated widths of its phonons are on average 87.4% of their frequencies, counting none as over 100%, and we trust this perturbation theory only up to 8%. Without four-phonon scattering, whose calculated rates are unsure once they are so high, the mean width would be 8.7%. The fitted force constants give no imaginary phonon.", "The mesh of phonons is too coarse for it. Much of the heat would pass by tunnelling between modes, which this method overestimates in a crystal of weakly bound layers, chains or molecules. The solution itself came to 0.66 W/(m K), as a mean over directions. That and the figures below may be far off, and count as no values. In our tests, crystals that were too anharmonic mostly came out at 0.4 to 0.9 times their measured conductivities, but CuI at 4 times. The force constants were fitted to the forces in 142 randomly displaced supercells, with Born charges found by perturbation theory with r²SCAN.", "By direction, the solution came to 0.50 W/(m K) along a, 0.66 along b and 0.82 along c. The lowest isn't settled, since much of it is tunnelling between modes, which this method overestimates across weakly bound layers or chains.", "The heat capacity is 2.44 MJ/(m³ K). In displacements as large as classical thermal motion's, the cubic forces are 14% of the harmonic ones. The strongest bonds set that figure, which says little of a loosely held atom. Over all the modes, most of which carry little heat, the phonons' widths are on average 87.4% of their frequencies, and would be 8.7% without four-phonon scattering. Four-phonon collisions make 91% of the scattering of those that carry the heat.", "Half of the heat is carried by phonons below 53 cm⁻¹, and nine tenths below 782, in a spectrum that reaches 3865 and whose widest gap runs from 1159 to 3736. Half is carried by free paths of over 0.51 nm, in modes that hold 0.08% of the heat capacity. Half is carried by phonons that are faster than 6.2 km/s, and half by those that live longer than 0.29 ps. These medians follow whichever modes still carry the heat, so more scattering can raise them.", "By frequency, in steps of 200 cm⁻¹ from zero, the shares of the heat are 74, 3, 7, 7, 2 and 8%. By branch, counted from the lowest at each wavevector, the first 6 carry 8, 4, 5, 2, 53 and 1%, and the other 96 together 26%.", "These are the 8 modes with the largest shares of the heat on this mesh of 126 wavevectors, each with its number of equivalent wavevectors, its frequency, speed and lifetime, and their joint share: branch 5 at q = (0, 0, 1/3), ×2, 53 cm⁻¹, 6.4 km/s, 1.2 ps, 48.0%; branch 5 at q = (1/7, 0, −1/3), ×2, 75 cm⁻¹, 6.2 km/s, 0.08 ps, 2.6%; branch 3 at q = (0, 1/3, 1/3), ×4, 59 cm⁻¹, 4.2 km/s, 0.04 ps, 2.0%; branch 1 at q = (1/7, 0, 0), ×2, 23 cm⁻¹, 3.8 km/s, 0.10 ps, 1.7%; branch 5 at q = (1/7, 0, 1/3), ×2, 76 cm⁻¹, 6.7 km/s, 0.03 ps, 1.2%; branch 2 at q = (0, 1/3, 0), ×2, 53 cm⁻¹, 3.1 km/s, 0.06 ps, 1.1%; branch 1 at q = (3/7, 2/3, 1/3), ×4, 98 cm⁻¹, 6.2 km/s, 0.01 ps, 0.9%; branch 1 at q = (3/7, 2/3, 0), ×4, 98 cm⁻¹, 6.1 km/s, 0.01 ps, 0.7%. The modes nearest Γ also stand for the longer waves that the mesh misses, so their shares, and those of the lowest frequencies, depend on the mesh. The four-phonon rates are sampled at random, so the lifetime and share of a mode that is scattered mostly that way can be far off.", "It would be the same with one isotope of each element, and the same by relaxation times. Tunnelling between modes gives 96% of it, or 0.64 W/(m K), which is left out of the shares of the heat above. In grains of 100 nm, whose walls scatter every phonon, it is 0.66 W/(m K), or 100% as much. That includes 0.64 W/(m K) of tunnelling, which was calculated again with the walls' scattering added to the modes' widths. Of the heat in those grains, tunnelling aside, half is carried below 53 cm⁻¹ and nine tenths below 784, and the lowest three branches carry 18%. Tunnelling isn't calculated again for the mean value with one isotope of each element, but is held at 0.64 W/(m K). No value is given without four-phonon scattering, since it came out over three times as high or unphysical, as can happen where a mode has almost no three-phonon decay on the mesh.", "By the fitted force constants, the lowest optical mode at Γ is 19 cm⁻¹, moving the atoms mostly along b, with 57% of its kinetic energy on O, 21% on Si (10% on Si1 and 10% on Si2) and 21% on Al (10% on Al1 and 10% on Al2); and the lowest mode of the waves that double the cell, at q = (0, 0, 1/2), is 15 cm⁻¹, moving the atoms mostly along b, with 56% of its kinetic energy on O, 22% on Si (11% on Si1 and 11% on Si2) and 21% on Al (10% on Al1 and 10% on Al2). Under 40 cm⁻¹ the fit can be off by tens of cm⁻¹, and can hide a weak instability. A mode can be low because its atoms are heavy, so these shares needn't show which atom is held most loosely.", "At 300 K its phonons are strongly damped. Heat then also shifts their frequencies, which is left out, and can change the value by a third or more. The widths and the four-phonon share may be too high, and the conductivity too low, since the crystal has stiff bonds, with phonons up to 3865 cm⁻¹, and where such bonds swing, as in a molecular ion, this method can overstate four-phonon scattering. Hydrogen's zero-point motion is large, and its effect on the force constants is left out. In our test, r²SCAN gave LiH 1.5 times its measured conductivity, and NaH 3 times a pressed pellet's.", "In its harmonic spectrum, by frozen waves, a mode at Γ or on the zone's boundary is too soft, beside the calculation's noise, to be sure of its frequency or that it's real."]}, "run_times": {"this_property": ["Drawing of randomly displaced supercells: 7 s on 4 vCPUs (AMD EPYC).", "r²SCAN+rVV10 single point, 146 runs: from 5 s (102 atoms, 3 k-points) to 41 s (170 atoms, 3 k-points) on 16 vCPUs, summing to 39 min.", "r²SCAN DFPT permittivity and Born charges with their ground state (34 atoms, 30 k-points, further k-points of its own for the field's response): 28 s on 16 vCPUs (Intel Xeon).", "phono3py and FourPhonon, phonon Boltzmann transport with three-phonon scattering and randomly sampled four-phonon processes, after a fit of force constants to given forces (34 atoms, 126 three-phonon q-points): 31 min on 32 vCPUs (AMD EPYC).", "Together these used 27 vCPU-hours."]}}